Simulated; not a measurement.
{"material": "amorphous La₂O₃", "defect": "interstitial B", "method": "These results are calculated by density functional theory, in the hybrid HSE06 unless a key names another functional. The film is modelled by 6 periodic cells, with no surface, which were chosen from 9 for a low energy and a wide gap. First the learned potential PET-MAD-S 1.6 quenched them from the melt at about 400 K/ps, with springs to keep hot anions from pairing. r²SCAN then aged each by keeping whichever of over 100 local disturbances lowered it, and r²SCAN+rVV10 relaxed it to zero stress. Plain r²SCAN then relaxed its atoms once more. Each site is a random hollow of a cell. The film only relaxes about the defect, and isn't melted or annealed with it, so an impurity that was there during growth may be bonded otherwise. The search can move the defect by a bond or more, and to another place at each charge. Our plane-wave PAW DFT code relaxed each charge at fixed volume and spin, first in r²SCAN (500 eV) from distorted starts and from the neighbouring charges' structures, and then in HSE06 (450 eV) from the best of those, at Γ. Spin–orbit coupling and zero-point motion are left out. Charged cells have Kumagai and Oba's correction, and vertical levels that of Gake et al., both in our own code, with the film's dielectric constants from perturbation theory in r²SCAN, at Γ in one to three of its cells.", "known_error": "In our tests, mostly on vacancies, H and main-group guests in oxides and nitrides, a site's thermodynamic level in HSE06 moved by 0.05 eV in VASP at the same structures (root mean square), by 0.2 in a cell four times as large, and by 0.2 with 60% more starts, which moved a mean of six sites by 0.1. Most hardly moved, and a few by 1 eV or more. Those starts moved HSE06's vertical levels by 0.4 eV, and formation energies in both HSE06 and r²SCAN by 0.2, apart from two sites in Si₃N₄. Where we compared them, HSE06's gaps of such cells lay from about 1.5 eV under measured ones (SiO₂ and AlN) to about 1 over (Nb₂O₅), so whether a level near an edge is in a real film's gap isn't settled.", "check_against_measurements": "In HSE06, eleven vertical levels in amorphous oxides were 0.9 eV from measured absorption, photoemission and detrapping energies (root mean square), which misses our bar of 0.6, though an absorption also has the attraction that these leave out. The error in a change was 1.2 eV, against 2.1 for predicting none. HSE06's thermodynamic levels in two silicate glasses failed against redox potentials in melts: under 80% of pairs were in order, and changes were worse than predicting none. A melt compensates each charge and these cells don't, and the errors follow the defect's charge, by about 1 eV for each unit.", "definitions": "A level is the Fermi level at which two relaxed charges are equal in energy, whatever barrier lies between them. A vertical level keeps the atoms of its first charge, and has no attraction between electron and hole. Each method's edges are its own highest filled and lowest empty levels of the same cell with nothing added. They can be tail states, and they and the film's own traps can lie on the miscoordinated atoms that a fast quench leaves. U is the level at which a charge gains an electron less that at which it loses one. It is given only at sites where every carrier is on or beside the defect, and the spin on the B changes in both steps with no bond between anions made or broken, so its mean needn't be the difference of the mean levels. A carrier counts as spread if under about half of it lies in a sphere of 15 atoms' volume. So small a cell can't hold a shallow, hydrogen-like state. A state with no unpaired electron is spin-restricted. Each method has its own state of each charge, which is the lowest that it found, except that one with a spread carrier has to be 0.7 eV lower to count, and one with a carrier trapped elsewhere 0.5 eV. Charges that weren't tried can be lower, as the film itself can trap further carriers. A bond is any contact within 0.45 Å of the covalent radii's sum that no third atom bridges at over 80°. Formation energies have the Fermi level at the method's own valence edge, and exchange atoms with α-rhombohedral B. They leave out what the glass itself gained, where undoing the defect shows a gain. If the B held all the change, its formal valence would be the charge. An atom's spin or share is that in its Voronoi cell.", "charges_tried": ["+3", "+2", "+1"], "site": "4 of 6", "place_angstrom": [5.42, 9.54, 1.84], "the_host_cells_atoms_by_number_of_bonds_in_r2scan": {"La": {"5": 1, "6": 29, "7": 12}, "O": {"3": 2, "4": 48, "5": 13}}, "structure_before_relaxing_made_from_the_r2scan_host": {"lattice_angstrom": [[11.757, 0.444, 0.135], [0.454, 12.668, -0.64], [0.139, -0.635, 12.331]], "positions_angstrom": {"La1": [8.71, 5.43, 1.19], "La2": [9.55, 11.95, 7.87], "La3": [7.86, 2.36, 2.75], "La4": [1.95, 3.36, 6.98], "La5": [11.93, 8.4, 2.04], "La6": [4.25, 1.99, 0.21], "La7": [7.84, 1.66, 11.31], "La8": [10.74, 0.7, 5.07], "La9": [5.92, 7.7, 11.26], "La10": [7.96, 8.59, 8.49], "La11": [1.58, 0.22, 9.69], "La12": [5.89, 8.88, 5.01], "La13": [4.77, 3.44, 4.09], "La14": [8.48, 4.96, 9.33], "La15": [11.64, 6.86, 7.69], "La16": [9.58, 9.23, 5.08], "La17": [0.75, 4.05, 10.49], "La18": [1.77, 1.39, 3.23], "La19": [6.97, 2.6, 7.31], "La20": [8.02, 5.66, 5.15], "La21": [7.64, 12.29, 4.85], "La22": [10.27, 7.35, 11.23], "La23": [2.16, 4.77, 1.53], "La24": [5.25, -0.96, 9.1], "La25": [11.74, 10.65, 10.45], "La26": [5.3, 6.48, 2.18], "La27": [1.14, 10.42, 6.13], "La28": [3.4, 10.69, 11.77], "La29": [4.45, 4.34, 10.56], "La30": [5.99, 12.09, 1.92], "La31": [3.02, 10.23, 2.89], "La32": [3.41, 8.79, 8.27], "La33": [8.03, 10.83, 11.3], "La34": [2.44, 7.03, 4.78], "La35": [10.4, 11.67, 1.53], "La36": [8.1, 8.89, 1.88], "La37": [10.56, 2.59, 7.92], "La38": [-0.41, 4.47, 4.18], "La39": [3.42, 0.09, 6.18], "La40": [2.16, 7.85, -0.99], "La41": [11.33, 1.46, 12.9], "La42": [5.42, 6.02, 7.64], "O43": [1.22, 5.28, 5.9], "O44": [2.26, 9.37, 10.19], "O45": [12.27, 3.6, 2.28], "O46": [11.42, 0.79, 2.72], "O47": [8.13, 8.54, 11.21], "O48": [9.83, 7.42, 1.35], "O49": [8.14, 11.16, 1.25], "O50": [3.04, 2.19, 5.17], "O51": [7.15, 7.37, 3.6], "O52": [9.23, 4.46, 3.45], "O53": [9.61, 6.99, 8.87], "O54": [2.68, 3.68, -0.59], "O55": [0.21, 11.49, 8.22], "O56": [11.57, 2.82, 5.55], "O57": [4.14, 5.89, 12.44], "O58": [7.67, 10.12, 3.98], "O59": [8.8, 4.18, 7.06], "O60": [11.78, 2.26, 10.63], "O61": [3.45, 11.12, 7.32], "O62": [9.78, 4.99, 11.3], "O63": [6.14, 4.03, 8.84], "O64": [3.19, -0.22, 2.12], "O65": [0.87, 6.11, 3.08], "O66": [4.05, 6.95, 9.64], "O67": [11.14, 9.86, 0.01], "O68": [1.39, 9.01, 4.0], "O69": [4.2, 7.62, 6.37], "O70": [7.09, 7.39, 6.56], "O71": [13.69, 14.31, 7.12], "O72": [5.5, 10.52, 0.1], "O73": [5.76, 9.51, 9.17], "O74": [6.49, 4.34, 2.66], "O75": [6.12, 1.35, 4.09], "O76": [7.22, -0.28, 10.12], "O77": [0.99, 5.61, 12.44], "O78": [6.4, 1.03, 0.96], "O79": [5.87, 2.76, 11.55], "O80": [8.88, 1.02, 6.71], "O81": [3.78, -0.25, 10.81], "O82": [12.29, 7.08, 9.96], "O83": [5.61, 0.5, 7.2], "O84": [6.84, 6.63, 9.42], "O85": [1.34, 8.31, 6.98], "O86": [6.98, 7.05, 0.62], "O87": [3.42, 2.74, 2.22], "O88": [8.81, 0.43, 3.86], "O89": [9.71, -0.54, 12.38], "O90": [10.12, 6.95, 5.48], "O91": [10.69, 11.2, 5.74], "O92": [6.01, 4.39, 5.95], "O93": [0.95, -0.69, 11.87], "O94": [3.63, 5.39, 3.43], "O95": [8.66, 2.35, 9.26], "O96": [4.29, 8.31, 3.43], "O97": [7.96, 10.53, 6.83], "O98": [9.0, 3.03, 0.78], "O99": [5.02, 11.23, 4.12], "O100": [2.27, 9.46, 0.83], "O101": [10.22, 9.7, 2.94], "O102": [9.67, 10.15, 9.38], "O103": [11.62, 4.51, 8.41], "O104": [2.73, 4.11, 9.02], "O105": [1.92, 11.98, 4.32], "B106": [5.42, 9.54, 1.84]}}, "gap_in_hse06_ev": 4.81, "gap_in_r2scan_ev": 3.78, "levels": [{"charges": "+3/+2", "above_valence_edge_in_hse06_ev": 3.89, "below_conduction_edge_in_hse06_ev": 0.92, "above_valence_edge_in_r2scan_ev": 3.16, "notes_on_hse06": ["Here a carrier lies mainly on the film's atoms beyond the defect's first neighbours at charge +2, in a trap that the film has anyway or that the defect made."]}, {"charges": "+2/+1", "above_valence_edge_in_hse06_ev": 4.18, "below_conduction_edge_in_hse06_ev": 0.64, "above_valence_edge_in_r2scan_ev": 3.38, "notes_on_hse06": ["Here a carrier lies mainly on the film's atoms beyond the defect's first neighbours at charge +2, in a trap that the film has anyway or that the defect made."]}], "vertical_levels": [{"from_charge": "+1", "to_charge": "+2", "above_valence_edge_in_hse06_ev": 1.51, "below_conduction_edge_in_hse06_ev": 3.3}], "states_in_hse06": [{"charge": "+3", "unpaired_electrons": 0, "lowest_of_the_charges_tried_at_fermi_levels": "below 3.89 eV", "formation_energy_in_r2scan_ev": -8.14, "correction_included_in_hse06_ev": 0.63, "bonds_of_the_added_B": "O at 1.36, O at 1.38, O at 1.39 Å", "unpaired_electrons_tried_in_either_method": [0], "starts": {"HSE06": 2, "r²SCAN": 9}, "largest_force_ev_per_angstrom": 0.035, "relaxed_positions_of_atoms_that_moved_over_0.15_angstrom": {"La1": [8.85, 5.41, 1.03], "La2": [9.73, 11.86, 7.98], "La3": [8.04, 2.51, 2.93], "La4": [1.66, 3.11, 6.86], "La5": [11.77, 8.29, 2.09], "La6": [4.02, 1.96, 0.26], "La7": [7.54, 1.67, 11.44], "La8": [11.01, 0.79, 5.47], "La9": [5.91, 7.5, 11.17], "La11": [1.59, 0.46, 9.55], "La12": [5.75, 8.87, 4.68], "La14": [8.36, 5.12, 9.41], "La17": [0.6, 4.04, 10.52], "La19": [6.88, 2.71, 7.41], "La21": [7.92, 12.4, 4.95], "La25": [11.93, 10.69, 10.59], "La26": [5.4, 6.17, 1.93], "La27": [1.17, 10.34, 6.28], "La28": [3.63, 10.8, 11.46], "La29": [4.17, 4.1, 10.35], "La31": [2.48, 10.69, 2.83], "La33": [8.25, 10.88, 11.36], "La35": [10.41, 11.69, 1.82], "La36": [7.98, 8.9, 1.77], "La37": [10.29, 2.65, 8.39], "La39": [3.64, -0.04, 6.12], "La42": [5.43, 6.12, 7.46], "O44": [2.38, 9.3, 10.25], "O45": [12.18, 3.5, 2.13], "O46": [11.96, 0.09, 3.04], "O47": [8.1, 8.55, 11.41], "O48": [9.77, 7.47, 1.21], "O50": [3.12, 2.06, 5.22], "O51": [7.01, 7.33, 3.39], "O54": [2.42, 3.63, -0.51], "O55": [0.38, 11.28, 8.34], "O56": [11.93, 2.86, 5.07], "O57": [4.16, 5.81, 12.24], "O58": [7.55, 10.23, 4.1], "O59": [8.65, 4.31, 7.21], "O60": [11.5, 2.2, 10.57], "O62": [9.96, 5.04, 11.2], "O63": [5.86, 4.19, 8.75], "O64": [3.28, -0.2, 1.87], "O66": [3.95, 6.78, 9.41], "O67": [11.64, 9.69, 0.09], "O69": [4.21, 7.78, 6.17], "O70": [7.13, 7.64, 6.39], "O71": [12.67, 14.23, 6.99], "O72": [5.58, 9.59, 0.96], "O73": [5.63, 9.67, 9.6], "O74": [6.42, 4.13, 2.56], "O75": [6.23, 1.25, 4.09], "O76": [7.41, -0.3, 10.14], "O78": [6.1, 0.71, 0.65], "O79": [5.58, 2.73, 11.52], "O80": [8.98, 1.09, 6.98], "O81": [3.8, -0.1, 10.64], "O82": [12.36, 6.88, 9.95], "O83": [5.76, 0.44, 7.18], "O84": [6.81, 6.8, 9.22], "O85": [1.42, 8.17, 6.99], "O86": [7.06, 6.67, 0.3], "O88": [9.12, 0.61, 4.01], "O89": [9.95, -0.65, 12.61], "O93": [1.16, -0.59, 11.73], "O95": [8.23, 2.66, 9.5], "O96": [4.28, 8.46, 2.64], "O97": [8.17, 10.54, 6.97], "O99": [4.66, 11.13, 3.88], "O100": [3.23, 9.4, 0.7], "O101": [10.06, 9.62, 2.95], "O102": [9.8, 10.09, 9.61], "O104": [2.51, 2.95, 9.01], "O105": [1.95, 11.94, 4.7], "B106": [4.38, 9.11, 1.44]}}, {"charge": "+2", "unpaired_electrons": 1, "carriers": "some trapped elsewhere in the film", "lowest_of_the_charges_tried_at_fermi_levels": "above 3.89 eV and below 4.18 eV", "formation_energy_in_r2scan_ev": -4.99, "correction_included_in_hse06_ev": 0.42, "bonds_of_the_added_B": "O at 1.37, O at 1.38, O at 1.39 Å", "atoms_with_most_spin": [{"atom": "La24", "spin": 0.23, "from_the_added_atom_angstrom": 6.5, "bonds": "O at 2.29, O at 2.34, O at 2.42, O at 2.48, O at 2.77 Å"}, {"atom": "La32", "spin": 0.15, "from_the_added_atom_angstrom": 5.9, "bonds": "O at 2.33, O at 2.35, O at 2.35, O at 2.43, O at 2.68 Å"}, {"atom": "La12", "spin": 0.12, "from_the_added_atom_angstrom": 3.5, "bonds": "O at 2.35, O at 2.40, O at 2.43, O at 2.50, O at 2.64, O at 2.65 Å"}], "other_minima": [{"uncorrected_energy_over_this_in_hse06_ev": 1.47, "unpaired_electrons": 1, "carriers": "on or beside the defect"}], "unpaired_electrons_tried_in_either_method": [1], "starts": {"HSE06": 3, "r²SCAN": 20}, "largest_force_ev_per_angstrom": 0.01, "relaxed_positions_of_atoms_that_moved_over_0.15_angstrom": {"La1": [8.9, 5.38, 1.03], "La2": [9.74, 11.86, 8.04], "La3": [8.01, 2.5, 2.94], "La4": [1.69, 3.16, 6.89], "La5": [11.81, 8.31, 2.09], "La6": [4.03, 1.95, 0.27], "La7": [7.57, 1.62, 11.49], "La8": [10.99, 0.84, 5.5], "La11": [1.55, 0.27, 9.55], "La12": [5.78, 8.89, 4.8], "La14": [8.33, 5.13, 9.47], "La19": [6.9, 2.71, 7.48], "La21": [7.93, 12.4, 5.03], "La25": [11.9, 10.67, 10.66], "La26": [5.45, 6.21, 2.0], "La28": [3.69, 10.77, 11.5], "La29": [4.27, 4.19, 10.45], "La30": [5.99, 12.15, 2.08], "La31": [2.47, 10.7, 2.85], "La35": [10.37, 11.74, 1.84], "La37": [10.31, 2.67, 8.46], "La39": [3.64, -0.06, 6.18], "La42": [5.43, 6.15, 7.52], "O44": [2.4, 9.34, 10.27], "O45": [12.21, 3.51, 2.15], "O46": [11.94, 0.13, 3.04], "O47": [8.17, 8.47, 11.62], "O49": [8.06, 11.24, 1.37], "O50": [3.14, 2.04, 5.28], "O51": [7.03, 7.33, 3.47], "O54": [2.49, 3.66, -0.51], "O55": [0.34, 11.25, 8.38], "O56": [11.96, 2.89, 5.08], "O58": [7.6, 10.23, 4.16], "O59": [8.65, 4.31, 7.27], "O60": [11.54, 2.22, 10.6], "O61": [3.3, 11.31, 7.41], "O62": [9.98, 5.05, 11.21], "O63": [5.96, 4.25, 8.83], "O64": [3.29, -0.22, 1.93], "O66": [3.97, 6.9, 9.45], "O67": [11.72, 9.66, 0.09], "O69": [4.17, 7.69, 6.17], "O70": [7.14, 7.57, 6.44], "O71": [12.7, 14.26, 7.02], "O72": [5.62, 9.3, 1.24], "O73": [5.83, 9.96, 10.34], "O74": [6.43, 4.16, 2.66], "O75": [6.22, 1.23, 4.16], "O76": [7.38, -0.33, 10.15], "O78": [6.12, 0.78, 0.76], "O79": [5.61, 2.7, 11.55], "O80": [8.98, 1.1, 7.04], "O81": [3.76, -0.11, 10.65], "O82": [12.38, 6.93, 9.95], "O83": [5.77, 0.42, 7.27], "O84": [6.81, 6.88, 9.3], "O86": [7.07, 6.56, 0.31], "O88": [9.1, 0.63, 4.06], "O89": [9.95, -0.63, 12.64], "O93": [1.13, -0.61, 11.75], "O95": [8.25, 2.65, 9.56], "O96": [4.1, 8.39, 2.83], "O97": [8.35, 10.47, 6.95], "O99": [4.65, 11.12, 3.93], "O100": [3.3, 9.38, 0.78], "O102": [9.76, 10.08, 9.68], "O104": [2.58, 3.43, 9.01], "O105": [1.95, 11.99, 4.69], "B106": [4.34, 8.99, 1.62]}}, {"charge": "+1", "unpaired_electrons": 0, "carriers": "on or beside the defect", "lowest_of_the_charges_tried_at_fermi_levels": "above 4.18 eV", "formation_energy_in_r2scan_ev": -1.61, "correction_included_in_hse06_ev": 0.14, "bonds_of_the_added_B": "O at 1.38, O at 1.38, La at 2.76, La at 2.81, La at 3.00 Å", "other_minima": [{"uncorrected_energy_over_this_in_hse06_ev": -0.31, "unpaired_electrons": 2, "carriers": "some trapped elsewhere in the film"}], "unpaired_electrons_tried_in_either_method": [0, 2], "starts": {"HSE06": 4, "r²SCAN": 31}, "largest_force_ev_per_angstrom": 0.013, "relaxed_positions_of_atoms_that_moved_over_0.15_angstrom": {"La1": [8.86, 5.33, 1.04], "La2": [9.71, 11.85, 7.97], "La3": [8.08, 2.5, 3.04], "La4": [1.66, 3.15, 6.89], "La6": [3.91, 1.93, 0.23], "La7": [7.55, 1.56, 11.51], "La8": [10.93, 0.85, 5.45], "La9": [5.92, 7.47, 11.22], "La11": [1.42, 0.19, 9.55], "La12": [5.91, 8.78, 4.74], "La14": [8.23, 5.04, 9.65], "La18": [1.67, 1.54, 3.27], "La19": [6.9, 2.65, 7.45], "La20": [8.13, 5.7, 5.34], "La21": [7.82, 12.29, 4.95], "La24": [5.25, -0.85, 9.26], "La25": [11.79, 10.55, 10.61], "La26": [5.52, 6.21, 1.9], "La29": [4.26, 4.15, 10.43], "La30": [5.95, 12.25, 1.95], "La31": [2.86, 10.42, 2.74], "La33": [8.26, 10.8, 11.36], "La35": [10.38, 11.76, 1.73], "La37": [10.29, 2.67, 8.43], "La39": [3.61, 0.0, 6.08], "O45": [12.2, 3.72, 2.19], "O47": [7.98, 8.49, 11.52], "O49": [8.04, 11.28, 1.38], "O51": [7.15, 7.24, 3.39], "O52": [9.19, 4.46, 3.6], "O54": [2.45, 3.67, -0.51], "O55": [0.32, 11.2, 8.36], "O56": [11.89, 2.93, 5.13], "O57": [4.11, 5.79, 12.31], "O59": [8.65, 4.24, 7.3], "O60": [11.58, 2.2, 10.54], "O61": [3.4, 11.27, 7.29], "O62": [10.03, 4.92, 11.28], "O63": [5.92, 4.17, 8.79], "O64": [3.12, -0.08, 2.02], "O66": [3.96, 6.84, 9.45], "O67": [10.78, 9.91, 0.1], "O68": [1.57, 9.02, 4.01], "O69": [4.24, 7.77, 6.21], "O70": [7.1, 7.53, 6.43], "O71": [12.68, 14.19, 6.98], "O72": [4.85, 10.04, 0.79], "O74": [6.48, 4.09, 2.52], "O76": [7.35, -0.37, 10.14], "O78": [6.01, 0.66, 0.6], "O79": [5.52, 2.47, 11.35], "O80": [8.94, 1.07, 7.01], "O81": [3.59, -0.28, 10.76], "O84": [6.78, 6.76, 9.22], "O86": [7.07, 6.19, -0.2], "O88": [8.99, 0.51, 4.14], "O94": [3.81, 5.55, 3.39], "O95": [8.26, 2.56, 9.57], "O96": [4.53, 8.58, 2.67], "O97": [8.28, 10.47, 6.86], "O98": [8.95, 2.91, 0.9], "O100": [1.89, 9.55, 0.78], "O102": [9.71, 10.03, 9.54], "O104": [2.58, 3.49, 8.99], "B106": [5.2, 8.92, 1.51]}}]}